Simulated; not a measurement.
{"formula": "CaCdSn", "space_group": "P-62m", "property": "surface energy and work function", "of": {"face": "(1 0 -1 0)", "terminations": ["half a plane of Cd, with Sn at 0.54 Å beneath it as cut", "half a plane of Cd, with CaCdSn at 1.67 Å beneath it as cut"]}, "method": {"name": "r²SCAN on a slab", "program": "dft", "known_error": "In our r²SCAN tests, work functions were 0.2 eV too low on average and up to 0.7 (37 faces of 16 crystals), and five elements' mean surface energies within 21% of measurement; compounds' are untested."}, "notes": ["The surface stress is rough: in our test on one face of a metal, it went from 0.8 to 1.9 N/m with the mesh and the thickness.", "The cut leaves half of one plane on each side, and a face that ends in a whole plane can have very different values.", "The cut breaks 13.9 Ca–Cd (3.41 to 3.68 Å), 8.4 Ca–Sn (3.26 to 3.27 Å), 8.4 Cd–Sn (2.92 to 3.04 Å), 5.6 Ca–Ca (3.96 Å) and 2.8 Cd–Cd (3.35 Å) bonds per nm², for the two new faces together.", "The slab's two sides differ, so its energy and stress are their means, and any pair of numbers is in the order of the terminations.", "The slab is bare and stoichiometric. A learned potential (PET-OMat) chose its cut and starting positions, from which r²SCAN relaxed it, with its middle held. A reconstruction may have been missed, and no other thickness was tried.", "The values leave out spin–orbit coupling.", "The remaining notes are on the crystal's structure and ground state.", "A real form can lie above another if it is made at high pressure or temperature. DFT can also misrank two forms, as r²SCAN puts rutile above anatase, and hcp Co above bcc."], "caution": "The crystal's structure or ground state is in some doubt; see the notes after the results.", "values": {"mean_surface_energy_J_per_m2": 0.89, "work_function_eV": [4.05, 3.73], "mean_tensile_surface_stress_averaged_over_directions_N_per_m": 0.5, "outer_atoms_move_out_from_slab_middle_A": [{"Cd": -0.25}, {"Cd": -0.22}]}, "structure": {"cell": {"a": 7.664, "c": 4.686}, "sites": [["Ca", "3f", 0.4251, 0, 0], ["Cd", "3g", 0.7478, 0, 0.5], ["Sn", "1a", 0, 0, 0], ["Sn", "2d", "1/3", "2/3", 0.5]], "relaxed_in": "r²SCAN", "starting_structure": "a calculated one from the Materials Project", "slab": {"atoms": 36, "thickness_A": 13.3, "surface_cell": {"a": 7.66, "b": 9.37, "gamma": 90.0}}}, "ground_state": {"method": "r²SCAN", "program": "dft", "energy_above_hull_meV_per_atom": 14, "magnetic_order": "none"}, "notes_on_the_results": {"notes": ["Another cut of this face gives 0.88 J/m², as the mean of its two sides.", "Another cut of this face gives 0.91 J/m².", "The remaining notes are on the crystal's structure and ground state.", "The crystal lies 14 meV per atom above another structure of this formula, one built by analogy with a form of CaHgSn, in space group P6_3mc."]}, "run_times": {"this_property": ["The learned potential PET-OMat, first guess at the structure, which DFT may not use (9 atoms): 7 s on 4 vCPUs (AMD EPYC).", "The learned potential PET-OMat, screening and relaxations of candidate slabs, 3 runs (at most 112 atoms): from 24 s (1 face) to 4.1 min (11 faces) on 16 vCPUs (AMD EPYC), summing to 5.2 min.", "r²SCAN relaxation in a fixed cell, 6 runs (cell with vacuum): from 23 s (18 atoms, 40 k-points, 5 steps) to 7.5 min (72 atoms, 15 k-points, 7 steps) on 16 vCPUs (AMD EPYC), summing to 13 min.", "r²SCAN single point, 8 runs: from 31 s (27 atoms, 64 k-points, cell with vacuum) to 7.6 min (72 atoms, 28 k-points, cell with vacuum) on 16 vCPUs (AMD EPYC), summing to 16 min.", "r²SCAN single point, 3 runs (9 atoms): from 37 s (896 k-points) to 2.0 min (960 k-points) on 4 vCPUs (AMD EPYC), summing to 4.5 min.", "Together these used 9.4 vCPU-hours.", "These runs were for 6 cuts of its faces together."]}}